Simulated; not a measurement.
{"property": "XPS core-level shifts at a defect", "host": "β-Ga₂O₃", "formula": "Ga2O3", "space_group": "C2/m", "defect": "C on a site of O next to a vacancy of O", "symbol": "C_O–v_O(-2)", "charge": -2, "series": ["Core-level shifts of C in β-Ga₂O₃", "Core-level shifts of the host's atoms around a guest on a site of O next to a vacancy of O in β-Ga₂O₃"], "method": "Every value is calculated by DFT, and not measured, in the plane-wave PAW program VASP 6.6.1. The cell has 170 sites, on a lattice from r²SCAN in our DFT code, with one mean-value k-point, a cutoff of 410 eV, a finer grid for the density than usual and the PAW files C, Ga_d_GW and O. The start is the lowest state of this charge in an earlier search of many sites, shapes and spins, in r²SCAN and HSE06. Its relaxation is in the meta-GGA r²SCAN, as a closed shell. That state's bonds, charges and core levels are used to choose at most three atoms, within 5.5 Å of the defect. On that structure, r²SCAN, the screened hybrid HSE06 and the GGA PBEsol give each one's binding energy as the difference of two total energies (ΔSCF), without and with a whole core hole. Its electron leaves the cell, the valence electrons relax, and the atoms and the other core electrons are held. The hole has no spin, and there is no spin–orbit coupling. Such an energy holds a constant of the PAW file, so only its shift is given, from a reference in the same supercell. Our own code aligns each cell with the perfect one by its far atoms' core levels, and takes out the potential of a charged defect's images, as Kumagai and Oba's point charges (Phys. Rev. B 89, 195205) in the crystal's calculated static permittivity. Bader charges are from critic2, with the smooth valence density summed in the whole density's basins, so they can differ from all-electron ones. The warm-ups start from neutral atoms' density, which in a charged cell draws a harmless warning from VASP's mixer (BRMIX).", "definitions": "A positive shift is to a higher binding energy. It's that between two peaks of one sample, with one Fermi level, in the limit of few defects. A defect that moves the Fermi level also moves all the peaks together, which isn't counted. A charged defect's own potential is counted, with no screening by free carriers or by a nearby defect of the other sign. The initial-state part is from the Kohn–Sham core level in the ground state, and the screening part is the rest, which is negative where the electrons screen the hole better than at the reference. The final state is the one that an SCF with a closed shell reached, and there are no satellites, widths or intensities. Few atoms lie beside a dilute defect, so a shift doesn't show that its peak could be seen. A small v is a vacancy.", "lab_check": "This method missed its lab check, whose mark was a mean miss of 25%. On 36 shifts of a host's atom with one or two known bonds changed, r²SCAN's mean miss was 0.63 eV, or 56% of the measured shifts' mean size (59% in HSE06 and 52% in PBEsol). Of the 34 that were measured at 0.3 eV or more, it gave 33 the right sign and 1 almost no shift, but it gave the smaller shift of Si–H in silicon the wrong sign. All are lines of O, C, Si, Ge or As, so no metal's line was checked, and none was measured at a lone defect in a bulk crystal. They are of the same bond at a surface, at an interface or in a film, where its strain, screening and charge differ. Our shift was too large in 13 of the 14 where our defect was charged (mostly O–H), and too small in 15 of the 22 where it was neutral. On 6 shifts between two forms of a guest, mostly in heavily doped or implanted samples, r²SCAN's mean miss was 2.55 eV (89%), with every sign right. Most of that miss is from two shifts in SiO₂ between forms of opposite charge, which it made about 2.5 times too large.", "known_error": "In our tests in r²SCAN, a cell about twice as large moved 35 shifts at 16 charged defects by a mean 0.02 eV (1.5% of their mean size) and at most 0.08, and 12 shifts at 6 neutral ones by a mean 0.04 eV (6%) and at most 0.15, at a deep defect in silicon. A cutoff of 600 eV with harder PAW files for the light elements moved 20 shifts by a mean 0.01 eV (0.7%). Like atoms' core levels in the perfect cells differ by up to 0.04 eV, and mostly by under 0.01, so a shift of under 0.1 eV means little. Searching 61 defects again, with three times the random moves, found a lower state at 7 of their 183 stable charges (4%).", "lines": [{"line": "C 1s", "atom": "C1", "which": "the defect's own C", "neighbours_in_r²SCAN": "4 Ga at 1.87 to 1.96 Å", "Bader_charge_in_r²SCAN_e": -1.5, "against": "the line of C_i(+4) in the same crystal", "note": "With the hole in the reference the lowest empty level lies only 0.03 eV in r²SCAN above the highest filled one, at this k-point, and the far atoms feel only part of the charge that they do of a hole in the perfect crystal (50% in r²SCAN). So some charge may have fallen towards that hole, or another final state may lie close by, and this shift is less sure.", "shift_eV": {"r²SCAN": -11.65, "HSE06": -12.19}, "no_value": {"PBEsol": "Its reference gave no value. With the core hole, the far atoms feel about half of the usual charge or less, by a rough test of ours. So unless a filled defect level is only polarised, the valence band may have given the defect much of an electron, leaving a hole spread over the cell, whose energy this cell can't give."}, "agreement_between_methods": "The two methods agree on the sign. They span 0.54 eV, or 5% of their mean size.", "parts_in_r²SCAN_eV": {"initial_state": -10.31, "screening": -1.34}, "alignment_and_images_included_in_r²SCAN_eV": -1.81, "reference_sites_in_r²SCAN": [{"neighbours": "3 O at 1.29 to 1.30 Å", "Bader_charge_e": 2.3}]}, {"line": "Ga 2p", "atom": "Ga5", "which": "the Ga whose bonds the defect changes most, or one of several such, which is on or near a site of its own, 1.9 Å from the nearest part of the defect", "neighbours_in_r²SCAN": "4 O at 1.92 to 2.28 Å and 1 C at 1.93 Å", "Bader_charge_in_r²SCAN_e": 1.65, "against": "the line of Ga on the same kind of site in the perfect crystal", "shift_eV": {"r²SCAN": -1.36, "HSE06": -1.41, "PBEsol": -1.26}, "shift_from_the_mean_line_of_all_its_sites_eV": {"r²SCAN": -1.4, "HSE06": -1.45, "PBEsol": -1.33}, "agreement_between_methods": "The three methods agree on the sign. They span 0.15 eV, or 11% of their mean size.", "parts_in_r²SCAN_eV": {"initial_state": -0.92, "screening": -0.44}, "alignment_and_images_included_in_r²SCAN_eV": -0.6, "reference_sites_in_r²SCAN": [{"share": 0.5, "neighbours": "4 O at 1.84 to 1.87 Å", "Bader_charge_e": 1.91, "shift_from_the_mean_eV": 0.04}, {"is_this_atom's": true, "share": 0.5, "neighbours": "6 O at 1.94 to 2.08 Å", "Bader_charge_e": 2.0, "shift_from_the_mean_eV": -0.04}]}, {"line": "O 1s", "atom": "O10", "which": "the O whose bonds the defect changes most, or one of several such, which is on or near a site of its own, 2.8 Å from the nearest part of the defect", "neighbours_in_r²SCAN": "4 Ga at 1.82 to 2.27 Å", "Bader_charge_in_r²SCAN_e": -1.32, "against": "the line of O on the same kind of site in the perfect crystal", "shift_eV": {"r²SCAN": -1.35, "HSE06": -1.39, "PBEsol": -1.31}, "shift_from_the_mean_line_of_all_its_sites_eV": {"r²SCAN": -1.25, "HSE06": -1.28, "PBEsol": -1.2}, "agreement_between_methods": "The three methods agree on the sign. They span 0.08 eV, or 6% of their mean size.", "parts_in_r²SCAN_eV": {"initial_state": -1.31, "screening": -0.04}, "alignment_and_images_included_in_r²SCAN_eV": -0.56, "reference_sites_in_r²SCAN": [{"is_this_atom's": true, "share": 0.33, "neighbours": "4 Ga at 1.87 to 2.08 Å", "Bader_charge_e": -1.31, "shift_from_the_mean_eV": 0.1}, {"share": 0.33, "neighbours": "3 Ga at 1.84 to 1.94 Å", "Bader_charge_e": -1.3, "shift_from_the_mean_eV": 0.12}, {"share": 0.33, "neighbours": "3 Ga at 1.84 to 1.94 Å", "Bader_charge_e": -1.3, "shift_from_the_mean_eV": -0.22}]}], "structure_in_r²SCAN": {"shape": "One C lies on a 4-fold site of O, with 4 Ga at 1.87 to 1.96 Å. A 3-fold site of O is empty, 2.83 Å from the C. Of the host's other atoms, these have drawn together: Ga–Ga from 3.04 to 2.48 Å. The empty site of O is of kind 2 of 3, which has 3 Ga at 1.84 to 1.94 Å in the perfect crystal. The site of O that holds C is of kind 1 of 3, which has 4 Ga at 1.87 to 2.07 Å in the perfect crystal.", "largest_force_eV_per_Å": 0.03, "triplet_above_the_closed_shell_at_this_structure_and_k_point_eV": 2.47, "nearest_and_most_shifted_atoms": {"columns": "atom, x, y and z (Å from the defect's middle), Bader charge (e), and initial-state shift (eV; C 1s, Ga 2p and O 1s) from its own site in the perfect crystal, or for one of the defect's own atoms from its reference", "rows": ["C1 0.886 -0.737 0.825 -1.50 -10.31", "Ga2 -1.820 1.968 -1.095 +1.29 -0.51", "Ga3 -1.805 -0.509 -1.094 +1.33 -0.60", "Ga4 -0.454 -0.771 2.135 +1.67 -1.27", "Ga5 1.251 0.648 -0.475 +1.65 -0.92", "Ga6 2.640 -0.791 1.679 +1.77 -1.01", "Ga7 1.006 -2.204 -0.469 +1.80 -1.23", "O8 1.555 -0.784 -1.804 -1.31 -1.06", "O9 1.275 2.186 -1.626 -1.30 -0.37", "O10 2.990 -2.458 0.180 -1.32 -1.31", "O11 -1.532 0.770 1.925 -1.32 -0.79", "O12 3.062 0.942 0.146 -1.33 -1.12", "O13 -0.924 3.631 -0.815 -1.29 -0.64", "O14 -0.944 -2.173 -0.927 -1.30 -1.01", "O15 -2.353 2.244 -2.890 -1.30 -0.74", "O16 -2.367 -0.765 -2.899 -1.30 -0.83"]}, "references": {"C_i(+4)": "One C lies between the sites, with 3 O at 1.29 to 1.30 Å. Of the host's other atoms, these have drawn apart: Ga–O from 1.94 to 2.81 Å and Ga–O from 1.94 to 2.80 Å."}, "primitive_cell_Å": ["0.0000 3.0398 0.0000", "-1.3888 0.0000 5.6410", "6.1283 -1.5199 0.0022"], "supercell_matrix": [[-2, -2, -1], [-4, 1, 0], [1, -1, -2]], "nearest_image_Å": 12.6}, "run_times": ["r²SCAN relaxation in VASP, with core levels and a triplet's single point, 2 runs (169 to 171 atoms): 2,015 to 2,735 s each on 16 vCPUs (AMD EPYC).", "r²SCAN relaxation of the perfect cell in VASP, with core levels (170 atoms): 1,010 s on 16 vCPUs (AMD EPYC).", "r²SCAN single point in VASP, and its Bader charges in critic2, 3 runs (169 to 171 atoms): 574 to 634 s each on 16 vCPUs (AMD EPYC).", "r²SCAN single points without a core hole and with each, in VASP, from a semilocal warm-up, 4 runs (169 to 171 atoms): 1,488 to 2,211 s each on 16 vCPUs (AMD EPYC).", "HSE06 single point without a core hole, in VASP, from a semilocal warm-up, 3 runs (169 to 171 atoms): 1,818 to 2,675 s each on 16 vCPUs (AMD EPYC, Intel Xeon).", "HSE06 single point with a core hole, in VASP, from a semilocal warm-up, 9 runs (169 to 171 atoms): 2,048 to 5,593 s each on 16 vCPUs (AMD EPYC, Intel Xeon).", "PBEsol single points without a core hole and with each, in VASP, from a semilocal warm-up, 4 runs (169 to 171 atoms): 679 to 1,191 s each on 16 vCPUs (AMD EPYC, Intel Xeon).", "PBEsol single point without a core hole, in VASP, from a semilocal warm-up (170 atoms): 371 s on 16 vCPUs (AMD EPYC)."]}